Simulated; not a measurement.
{"formula": "NaLi5Sn4", "space_group": "R3m", "property": "electric field gradients and quadrupole couplings", "method": {"name": "r²SCAN", "program": "dft", "known_error": "In our tests on 74 crystals, 83 quadrupole couplings of various elements lay typically 10% from the measured ones, and within 25% four times in five, though small ones can be far off."}, "notes": ["The gradients are for atoms at rest. Vzz is the tensor's principal value of largest size. A coupling is the size of eQVzz/h, for the isotope's tabulated quadrupole moment Q (Stone, IAEA, INDC(NDS)-0833, 2021). A site's number counts its element's sites in the structure's order.", "Spin–orbit coupling is left out, which can move the gradients at and beside Sn. In our tests it moved some heavy elements' by next to nothing, and Bi's in Bi₂Se₃ by over half."], "caution": "Some of these results are doubtful; see the notes after them.", "structure": {"cell": {"a": 4.955, "c": 31.44}, "sites": [["Na", "3a", 0, 0, 0], ["Li", "3a", 0, 0, 0.1024], ["Li", "3a", 0, 0, 0.3813], ["Li", "3a", 0, 0, 0.4686], ["Li", "3a", 0, 0, 0.5752], ["Li", "3a", 0, 0, 0.6584], ["Sn", "3a", 0, 0, 0.2018], ["Sn", "3a", 0, 0, 0.2908], ["Sn", "3a", 0, 0, 0.7462], ["Sn", "3a", 0, 0, 0.8378]], "relaxed_in": "r²SCAN", "starting_structure": "a calculated one from the Materials Project"}, "values": {"sites": {"Na": {"Vzz_1e21_V_per_m2": 0.43, "asymmetry": 0.0, "Vzz_axis": "along c", "isotope": "23Na", "quadrupole_coupling_size_MHz": 1.09, "highest_NQR_line_MHz": 0.547}, "Li1": {"Vzz_1e21_V_per_m2": 0.1, "asymmetry": 0.0, "isotope": "7Li", "quadrupole_coupling_size_MHz": 0.099, "highest_NQR_line_MHz": 0.049}, "Li2": {"Vzz_1e21_V_per_m2": 0.04, "asymmetry": 0.0, "isotope": "7Li", "quadrupole_coupling_size_MHz": 0.041, "highest_NQR_line_MHz": 0.021}, "Li3": {"Vzz_1e21_V_per_m2": -0.01}, "Li4": {"Vzz_1e21_V_per_m2": 0.02}, "Li5": {"Vzz_1e21_V_per_m2": 0.0}, "Sn1": {"Vzz_1e21_V_per_m2": -11.2, "asymmetry": 0.0}, "Sn2": {"Vzz_1e21_V_per_m2": 9.55, "asymmetry": 0.0}, "Sn3": {"Vzz_1e21_V_per_m2": 9.78, "asymmetry": 0.0}, "Sn4": {"Vzz_1e21_V_per_m2": -5.19, "asymmetry": 0.0}}}, "ground_state": {"method": "r²SCAN", "program": "dft", "energy_above_hull_meV_per_atom": 98, "magnetic_order": "none"}, "notes_on_the_results": {"notes": ["At Li5, Vzz is under 0.005 in size, and is counted as zero.", "At Li1, Li2, Li3, Li4, Sn1, Sn2, Sn3 and Sn4, a coarser mesh of k-points may change the gradient by up to a quarter, or by 0.04 × 10²¹ V/m² where it is small.", "At Li3 the asymmetry comes out as 0.00, and 7Li's coupling and highest NQR line as 0.0073 and 0.0037 MHz. Only Vzz is given as a value, and it shows only that the gradient is near zero, since in a metal so small a one may be mostly the k-mesh's noise.", "At Li4 the asymmetry comes out as 0.00, and 7Li's coupling and highest NQR line as 0.022 and 0.011 MHz. Only Vzz is given as a value, and it shows only that the gradient is near zero, since in a metal so small a one may be mostly the k-mesh's noise."]}, "run_times": {"this_property": ["r²SCAN single point with electric field gradients, 2 runs (10 atoms): 11 s (968 k-points) and 25 s (2,646 k-points) on 16 vCPUs (AMD EPYC)."]}}